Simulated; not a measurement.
{"formula": "C2H10N2O6P2Zn2", "space_group": "P2_1/c", "property": "point defect", "of": {"defect": "Cl on O's site", "site": ["O", "4e", 0.433, 0.7304, 0.2047]}, "method": {"name": "HSE06 supercell at one k-point, with the atoms held where r²SCAN+rVV10 left them after a search in PBEsol, and corrected for its size", "program": "VASP 6.6.1, with our DFT code for the band gap and the permittivities, and pydefect 0.10.1 for the correction"}, "notes": ["Charges from +1 to −1 were calculated, in a supercell of 96 atoms whose images lie 8.5 Å apart. There, at one mean-value k-point, away from Γ, VASP relaxed 13 defect structures with PBEsol, and then, with r²SCAN+rVV10, the best at each charge that the defect held. A relaxation stops, often at its first step in the second functional, once it is predicted to gain under 4 meV more in the first or 8 meV in the second, and that gain is counted. One that runs out of steps may have up to 50 meV left. The size correction (after Kumagai and Oba) uses a static permittivity of 4.1 to 5.3 by axis. Of three sites it is on the one that is lowest at a charge of +1, by 0.05 and 0.17 eV in PBEsol. Its other charges were started only there, and on another site its levels may differ.", "Only the nearest neighbours are listed, so longer bonds may be left out.", "The remaining notes are on the crystal's structure and ground state.", "The gap in r²SCAN+rVV10 is typically 20 to 30% too narrow, by our tests."], "caution": "Some of these results are doubtful; see the notes after them.", "values": {"host_band_gap_eV": 7.09, "stable_charges": [1, 0, -1], "transition_levels": [{"charges": "+1/0", "above_valence_band_eV": 3.95, "below_conduction_band_eV": 3.15}, {"charges": "0/-1", "above_valence_band_eV": 3.95, "below_conduction_band_eV": 3.15}]}, "structure": {"cell": {"a": 5.862, "b": 10.889, "c": 8.49, "beta": 118.88}, "sites": [["N", "4e", 0.1849, 0.1095, 0.4292], ["H", "4e", 0.0888, 0.1873, 0.4328], ["H", "4e", 0.1505, -0.0002, 0.7054], ["H", "4e", 0.141, 0.5818, 0.9278], ["H", "4e", 0.3524, 0.1076, 0.5506], ["H", "4e", 0.3836, 0.6423, 0.463], ["Zn", "4e", 0.276, 0.1203, 0.2317], ["C", "4e", 0.0305, 0.0005, 0.4224], ["P", "4e", 0.3071, 0.6541, 0.5958], ["O", "4e", 0.0101, 0.6658, 0.4998], ["O", "4e", 0.4042, 0.5404, 0.7151], ["O", "4e", 0.433, 0.7304, 0.2047]], "relaxed_in": "r²SCAN+rVV10", "starting_structure": "a measured one from the Crystallography Open Database"}, "ground_state": {"method": "r²SCAN+rVV10", "program": "our DFT code", "energy_above_hull_meV_per_atom": 76, "magnetic_order": "none"}, "notes_on_the_results": {"notes": ["VASP then ran HSE06 on three of the defect's structures and on the perfect cell, with the atoms held. Those are the states that were stable in r²SCAN or might become so, and the hybrid hasn't tested any other charge. The valence-band top is the perfect cell's highest level, moved by r²SCAN's step from its k-point to the true top, and the gap of 7.1 eV is HSE06's by our DFT code.", "As the Fermi level rises through the gap, the defect's charge goes from +1 to 0, then −1. (+1/0) lies 3.95 eV above the valence-band top and 3.15 eV below the conduction-band bottom. (0/−1) lies 3.95 eV above the valence-band top and 3.15 eV below the conduction-band bottom.", "Counting from the valence-band top, the study from r²SCAN+rVV10's energies, in the same gap, has (+1/0) at 3.70 eV; (0/−1) at 3.90 eV.", "At a charge of +1, it has 1 P at 2.07 Å, 1 H at 2.50 Å and 1 Zn at 2.50 Å, where O had 1 P at 1.52 Å, 1 Zn at 1.94 Å and 1 H at 2.54 Å, and lies 0.4 Å off the site. At a charge of 0, with one unpaired electron and 47% of the atoms' spin on one P, it has 1 Zn at 2.23 Å, 3 H at 2.39 to 2.44 Å and 1 P at 2.61 Å, where O had 1 P at 1.52 Å, 1 Zn at 1.94 Å and 2 H at 2.54 Å, and lies 0.7 Å off the site, and one H atom has moved 1.0 Å away from the defect's site. At a charge of −1, it has 1 Zn at 2.18 Å and 3 H at 2.29 to 2.48 Å, where O had 1 P at 1.52 Å, 1 Zn at 1.94 Å and 1 H at 2.55 Å (of which 1 P is now 3.23 Å away), and lies 0.9 Å off the site, and one P atom has moved 1.0 Å away from the defect's site.", "The charge 0 is stable by only 0.01 eV, which is within this method's error, so it may not be stable at all. HSE06 often makes so wide a gap too narrow, by a few tenths of an eV or, in the widest, by over 2 eV, so levels may lie further from one edge or both than is given, and one just inside the true gap may be missed."], "on_the_method": {"known_error": "Twenty donors' levels were 0.13 eV from measured ones on average, but the eight deeper than 0.1 eV were 0.3 off and the worst 1.2."}}, "run_times": {"this_property": ["Our DFT code, r²SCAN single point, 2 runs (48 atoms): 8 s (24 k-points) and 17 s (80 k-points) on 16 vCPUs (AMD EPYC).", "Our DFT code, r²SCAN single point with band energies, 2 runs (48 atoms, 24 k-points): 10 s (bands at 17 k-points) and 23 s (bands at 79 k-points) on 16 vCPUs (AMD EPYC).", "Our DFT code, HSE06 single point with band energies (48 atoms, 12 k-points, bands at 2 k-points): 3.9 min on 16 vCPUs (Intel Xeon).", "Our DFT code, r²SCAN single point with band energies (48 atoms, 40 k-points, bands at 4 k-points): 18 s on 16 vCPUs (Intel Xeon).", "Our DFT code, r²SCAN DFPT Γ-point phonons, permittivity and Born charges with their ground state (48 atoms, 24 k-points, further k-points of its own for the field's response): 2.9 min on 16 vCPUs (Intel Xeon).", "pydefect, finite-size charge corrections, 14 runs: 2 to 3 s each on 4 vCPUs, summing to 35 s.", "Its runs, timed or not, include those on the perfect crystal, and the semilocal search for the defect's structures."]}}